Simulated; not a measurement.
{"formula": "NbS2", "space_group": "R3m", "property": "band gap", "method": {"name": "HSE06, without phonons or spin–orbit coupling", "program": "dft", "known_error": "In our one test on a magnet of a 4d or 5d metal HSE06's gap was about 2 eV wider than the measured one, and in 44 magnetic insulators of 3d metals it missed by 0.7 eV on average."}, "notes": ["Whether the gap is direct is judged in the zone of the magnetic cell, which is 4 times as large as the crystal's primitive cell and folds its bands.", "An atomic sphere holds only a third to three quarters of a 4d or 5d ion's spin.", "The remaining notes are on the crystal's structure and ground state.", "r²SCAN+rVV10 can choose the wrong magnetic order, or give one to a crystal that really has none."], "caution": "Some of these results are doubtful; see the notes after them.", "structure": {"cell": {"a": 3.34, "c": 18.384}, "sites": [["Nb", "3a", 0, 0, 0], ["S", "3a", 0, 0, 0.2487], ["S", "3a", 0, 0, 0.4183]], "relaxed_in": "r²SCAN+rVV10", "starting_structure": "a calculated one from the Materials Project"}, "values": {"band_gap_eV": 0.59, "gap_type": "indirect", "least_direct_gap_eV": 0.69, "sizes_of_the_largest_moments_within_atomic_spheres_μB": {"Nb": 0.5}}, "measured": ["Measured on NbS2 (P63/mmc): band gap 0 eV (a metal, no gap).", "Measured on NbS2 (phase not stated): band gap 0 eV (a metal, no gap).", "Measured on NbS2 (2H, P63/mmc): band gap 0 eV (a metal, no gap)."], "ground_state": {"method": "r²SCAN+rVV10", "program": "dft", "energy_above_hull_meV_per_atom": 0, "band_gap_eV": 0.2, "magnetic_order": "antiferromagnetic"}, "notes_on_the_results": {"notes": ["HSE06 can hold up moments and open a false gap in a compound of a 4d or 5d metal that is really a metal, as many ruthenates and molybdates are.", "The remaining notes are on the crystal's structure and ground state.", "In its magnetic order, a distortion shifts atoms by up to 0.01 Å, which is averaged out in the structure that is given.", "Calculated moments can open a gap as narrow as this crystal's in one that is really a metal, as r²SCAN's do in TaSe₂, though a real gap may also be wider."]}, "run_times": {"this_property": ["HSE06 single point with band energies, 2 runs (12 atoms, 36 k-points, spin-polarised): 1.9 min (bands at 5 k-points) and 1.9 min (bands at 4 k-points) on 16 vCPUs (AMD EPYC).", "PBEsol+U single point (12 atoms, 15 k-points, spin-polarised): 6 s on 4 vCPUs (AMD EPYC).", "HSE06 single point (12 atoms, 36 k-points, spin-polarised): 77 s on 16 vCPUs (AMD EPYC).", "Together these used 83 vCPU-minutes."]}}